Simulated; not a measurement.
{"formula": "AgScF5", "space_group": "Immm", "property": "orbital make-up of the electronic states", "method": {"name": "r²SCAN, with Löwdin's projections of the states", "program": "our DFT code", "known_error": "In our tests on 61 crystals, our DFT code and VASP agreed within 0.05 eV on a centre and 1 point on a share nine times in ten, but another choice of orbitals often changes a share by 10 to 60% of itself, and typically moves a centre by 0.1 eV, or by 0.3 for an early metal's d and 0.7 for a metal's p."}, "notes": ["Our DFT code projects the states on free atoms' orbitals, made orthogonal by Löwdin's method, and our own script averages over energy, so counts and shares are approximate.", "A shell's centre is the mean energy of the middle 80% of its filled states, over all its element's atoms, and its marks are the means around their 10% and 90% points. Its count includes its share of the bonds, so a formally empty shell has one too.", "What a shell has below the lowest energy that is counted, as in the 2s bands of N, O and F, is left out, so its count can be short.", "Energies are from the valence-band top, and states are counted down to −12 eV. A shell may have gaps between its marks, so its centre is a mean and needn't be a level. Weight in a distant band can pull a mark far out, and the centre too.", "The shares of the highest filled and the lowest empty state are means over any states that are degenerate with them. Those within 0.3 eV can differ, since a flatter band nearby can outweigh that state.", "The rest of the states lies in shells that aren't named, such as most elements' outer s, or in no orbital, as between the atoms. Most metals' empty p shells aren't projected on, so their neighbours' counts and shares take in part of that weight.", "The d shell of Sc is wide enough to take in part of the neighbours' states, so its weight in the filled states can be too high.", "The remaining notes are on the crystal's structure and ground state.", "r²SCAN can choose the wrong magnetic order, or give one to a crystal that really has none."], "caution": "The crystal's structure or ground state is in some doubt; see the notes after the results.", "structure": {"cell": {"a": 3.98, "b": 6.66, "c": 8.072}, "sites": [["Ag", "2a", 0, 0, 0], ["Sc", "2c", 0.5, 0.5, 0], ["F", "2d", 0.5, 0, 0.5], ["F", "4h", 0, 0.3018, 0.5], ["F", "4i", 0, 0, 0.2506]], "relaxed_in": "r²SCAN", "starting_structure": "a calculated one from the Alexandria database"}, "values": {"filled_shells": {"Ag 4d": {"electrons_per_atom": 9.3, "centre_eV": -2.19, "lower_mark_eV": -4.3, "upper_mark_eV": -0.6}, "Sc 3d": {"electrons_per_atom": 1.0, "centre_eV": -3.55, "lower_mark_eV": -4.8, "upper_mark_eV": -1.8}, "F 2p": {"electrons_per_atom": 5.6, "centre_eV": -2.82, "lower_mark_eV": -4.3, "upper_mark_eV": -1.3}}, "shares_within_0.3_eV_of_the_valence_band_top_percent": {"Ag 4d": 55, "F 2p": 42, "Sc 3d": 1, "the rest": 1}, "shares_within_0.3_eV_of_the_conduction_band_bottom_percent": {"Ag 4d": 62, "F 2p": 31, "Sc 3d": 2, "the rest": 5}, "shares_of_the_highest_filled_state_percent": {"Ag 4d": 54, "F 2p": 46, "the rest": 1}, "shares_of_the_lowest_empty_state_percent": {"Ag 4d": 63, "F 2p": 28, "Sc 3d": 3, "the rest": 6}}, "ground_state": {"method": "r²SCAN", "program": "our DFT code", "energy_above_hull_meV_per_atom": 66, "magnetic_order": "antiferromagnetic"}, "notes_on_the_results": {"notes": ["The remaining notes are on the crystal's structure and ground state.", "Without a U, the gap in r²SCAN of a compound with moments on an open d shell can be several times too narrow."]}, "run_times": {"this_property": ["Our DFT code, r²SCAN single point with density of states (14 atoms, 5×5×5 k-mesh, 12×12×12 k-mesh for the density of states, spin-polarised): 79 s on 16 vCPUs (AMD EPYC)."]}}